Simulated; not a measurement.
{"formula": "TiMn2GaC2", "space_group": "P6_3/mmc", "property": "plasma frequency and Fermi velocity", "method": {"name": "r²SCAN", "program": "The DFT code and BoltzTraP2 26.3.1", "known_error": "In our tests on 28 metals, its plasma frequencies missed the measured ones by 13% in the median and were mostly too high, most of all in the magnets Fe and FeSn, at 1.7 and 2.6 times the measured."}, "notes": ["BoltzTraP2 interpolated the bands from 1403 irreducible k-points. The sums over the Fermi surface are at 300 K, without spin–orbit coupling. The plasma frequency is Drude's, unscreened. All electrons are taken to have one mean free path λ, which isn't calculated. Correlations that make electrons heavier are left out.", "These are the figures of the magnetic order that is given, and can change much with that order.", "The remaining notes are on the crystal's structure and ground state.", "r²SCAN can give a metal moments that are too large, or that the real one lacks, and can choose the wrong order."], "structure": {"cell": {"a": 2.962, "c": 17.343}, "sites": [["Ti", "2a", 0, 0, 0], ["Mn", "4f", "1/3", "2/3", 0.1317], ["Ga", "2b", 0, 0, 0.25], ["C", "4f", "1/3", "2/3", 0.5761]], "relaxed_in": "r²SCAN", "starting_structure": "a calculated one, made by putting other elements into a structure from the Materials Project or the Crystallography Open Database and relaxing it with the learned potential PET-OMat"}, "values": {"plasma_frequency_eV": 3.1, "rms_fermi_velocity_1e5_m_per_s": 3.08, "resistivity_times_mean_free_path_1e-16_ohm_m2": 19.0, "lowest_plasma_frequency_eV": 1.27, "highest_plasma_frequency_eV": 3.68, "resistivity_times_mean_free_path_along_best_axis_1e-16_ohm_m2": 14.3, "resistivity_times_mean_free_path_along_worst_axis_1e-16_ohm_m2": 55.3}, "ground_state": {"method": "r²SCAN", "program": "dft", "energy_above_hull_meV_per_atom": 0, "magnetic_order": "antiferromagnetic"}, "notes_on_the_results": {"notes": ["The plasma frequency is 3.68 eV in the ab plane and 1.27 along c, with a root mean square of 3.10. On their own k-mesh, these sums have 0.42 states per eV and atom at the Fermi level.", "The resistivity times λ is 14.3 × 10⁻¹⁶ Ω m² in the ab plane and 55.3 along c, with a harmonic mean of 19.0."]}, "run_times": {"this_property": ["r²SCAN single point with band energies, 8 runs (12 atoms, 867 k-points, spin-polarised): from 12 s (bands at 81 k-points) to 32 s (bands at 320 k-points) on 16 vCPUs (AMD EPYC), summing to 3.4 min.", "BoltzTraP2, band interpolation and Boltzmann transport, 4 runs (12 atoms, 12 bands): from 7 s (81 irreducible k-points) to 18 s (1,403 irreducible k-points) on 4 vCPUs (AMD EPYC), summing to 44 s.", "Together these used 57 vCPU-minutes."]}}